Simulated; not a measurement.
{"formula": "BaTi(BO3)2", "space_group": "R-3", "property": "spin–orbit splittings at the band edges", "method": {"name": "r²SCAN with spin–orbit coupling", "program": "dft", "known_error": "In our tests on 11 semiconductors with no atom heavier than tellurium, r²SCAN's split-off energies were typically 5% under the measured ones (in Carrier and Wei, arXiv:cond-mat/0403409), while its gaps are usually too narrow, and its spin splittings have had only one test against measurement (Sakano et al., arXiv:1205.3005)."}, "notes": ["The bands, and so the gap, were made self-consistent with spin–orbit coupling, with no atom moved.", "The crystal has an inversion, which with time reversal keeps every level twofold, so no band's spins are split.", "Coordinates of k are in the reciprocal axes of the conventional cell.", "The remaining notes are on the crystal's structure and ground state.", "The gap in r²SCAN is typically 20 to 30% too narrow, by our tests."], "values": {"r²SCAN_gap_without_the_coupling_eV": 2.91, "r²SCAN_gap_with_the_coupling_eV": 2.91, "valence_top_at": "zone-boundary point k = (0, 0, 1.5)", "conduction_bottom_at": "near k = (0, 0, 0.03)", "valence_spin_splitting_meV": 0, "valence_spin_splitting_coefficient_α_eV_Å": 0, "conduction_spin_splitting_meV": 0, "conduction_spin_splitting_coefficient_α_eV_Å": 0}, "structure": {"cell": {"a": 5.038, "c": 16.428}, "sites": [["Ba", "3a", 0, 0, 0], ["Ti", "3b", 0, 0, 0.5], ["B", "6c", 0, 0, 0.2338], ["O", "18f", 0.0239, 0.4667, 0.9034]], "relaxed_in": "r²SCAN", "starting_structure": "a measured one from the Crystallography Open Database"}, "ground_state": {"method": "r²SCAN", "program": "dft", "energy_above_hull_meV_per_atom": 0, "magnetic_order": "none"}, "notes_on_the_results": {"notes": ["Without the coupling, the conduction edge at Γ has three levels within 294 meV. With it, the second pair of levels there lies 288 meV higher than the first, and the third 303 meV higher. The closest fit to one threefold level has a split-off energy of 23 meV. That doesn't count as a value, since unrelated levels can fit so small an energy by chance.", "Without the coupling, the valence edge isn't a threefold level that lies clear of the other bands, so it gets no split-off energy."]}, "run_times": {"this_property": ["r²SCAN+SOC single point with band energies (10 atoms, 81 k-points, with a search for the band edges): 18 s on 16 vCPUs (AMD EPYC)."]}}